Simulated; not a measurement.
{"formula": "Pt3AgB", "space_group": "C2/m", "property": "electric field gradients and quadrupole couplings", "method": {"name": "r²SCAN", "program": "dft", "known_error": "These runs use's own PAW data, which differ from the ground state's."}, "notes": ["The gradients are for atoms at rest. Vzz is the tensor's principal value of largest size. A coupling is the size of eQVzz/h, for the isotope's tabulated quadrupole moment Q (Stone, IAEA, INDC(NDS)-0833, 2021). A site's number counts its element's sites in the structure's order.", "Spin–orbit coupling is left out, which can move the gradients at and beside Pt. In our tests it moved some heavy elements' by next to nothing, and Bi's in Bi₂Se₃ by over half."], "caution": "Some of these results are doubtful; see the notes after them.", "values": {"sites": {"Pt1": {"Vzz_1e21_V_per_m2": -6.53, "asymmetry": 0.85, "Vzz_axis": "at 54° to its shortest bond (to B)"}, "Pt2": {"Vzz_1e21_V_per_m2": 6.72, "asymmetry": 0.95, "Vzz_axis": "at 75° to its shortest bond (to B)"}, "Ag": {"Vzz_1e21_V_per_m2": 7.38, "asymmetry": 0.03}, "B": {"Vzz_1e21_V_per_m2": -0.38, "asymmetry": 0.45, "isotope": "11B", "quadrupole_coupling_size_MHz": 0.37, "highest_NQR_line_MHz": 0.191}}}, "structure": {"cell": {"a": 9.721, "b": 5.686, "c": 5.48, "beta": 106.94}, "sites": [["Pt", "4i", 0.0399, 0, 0.269], ["Pt", "8j", 0.2128, 0.246, 0.7306], ["Ag", "4i", 0.4633, 0, 0.7319], ["B", "4i", 0.1689, 0, 0.0015]], "relaxed_in": "r²SCAN", "starting_structure": "a calculated one from the Alexandria database"}, "ground_state": {"method": "r²SCAN", "program": "dft", "energy_above_hull_meV_per_atom": 0, "magnetic_order": "none"}, "notes_on_the_results": {"notes": ["By Löwdin's projections in the DFT code, Pt1's d orbitals hold 8.94 electrons, and dxy + dx²−y² − (dxz + dyz)/2 − dz² is +0.16, with z along the axis of Vzz; Pt2's d orbitals hold 8.96 electrons, and dxy + dx²−y² − (dxz + dyz)/2 − dz² is −0.20, with z along the axis of Vzz. These counts move charge from anions to cations, so they compare only between sites with like neighbours, and to about 0.03 electron. A positive imbalance makes Vzz more positive, but uneven p orbitals, which aren't counted, often outweigh it.", "The gradient at Pt1 and Pt2 is what is left of large parts that cancel.", "At Ag and B, a coarser mesh of k-points may change the gradient by up to a quarter, or by 0.04 × 10²¹ V/m² where it is small.", "We haven't compared a gradient at Pt1 and Pt2 with measurement, so the known error doesn't cover it.", "Where the asymmetry is near 1, Vzz's sign and axis say little."]}, "run_times": {"this_property": ["r²SCAN single point with electric field gradients (10 atoms, 2,835 k-points): 43 s on 16 vCPUs (Intel Xeon).", "r²SCAN single point with electric field gradients on a coarser k-mesh as a check (10 atoms, 1,404 k-points): 85 s on 4 vCPUs (Intel Xeon).", "r²SCAN single point (10 atoms, 675 k-points): 17 s on 16 vCPUs (AMD EPYC).", "Together these used 22 vCPU-minutes."]}}